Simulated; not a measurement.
{"formula": "Fe", "space_group": "Im-3m", "property": "sound speeds, the Debye temperature, and rough estimates of the thermal conductivity", "method": {"name": "Christoffel's equation for sound, starting from the crystal as relaxed in optB88-vdW", "program": "VASP 6.6.1", "in_general": "The elastic constants, from strained cells in the ground state's own method, give the speeds and the Debye temperature. Cahill's model gives the conductivity of a glass, and Slack's formula a rough one for the crystal, with no scattering calculated and the anharmonicity guessed from Poisson's ratio. In our test on 51 measured crystals, with r²SCAN's elastic constants, Slack's was typically off by a factor of 2.6, either way. The ground state's own program gives the stresses. Our own scripts fit the elastic constants to them, and apply the published formulas."}, "structure": {"cell": {"a": 2.823}, "sites": [["Fe", "2a", 0, 0, 0]], "relaxed_in": "optB88-vdW", "starting_structure": "a measured one from the Crystallography Open Database"}, "values": {"longitudinal_sound_speed_of_a_polycrystal_in_km/s": null, "shear_sound_speed_of_a_polycrystal_in_km/s": null, "Debye_mean_of_the_sound_speeds_in_km/s": null, "highest_sound_speed_in_any_direction_in_km/s": null, "lowest_sound_speed_in_any_direction_in_km/s": null, "acoustic_impedance_of_a_polycrystal_in_MRayl": null, "Debye_temperature_from_the_elastic_constants_in_K": null, "least_lattice_thermal_conductivity_at_300_K_by_Cahill's_model_in_W/(m_K)": null, "lattice_thermal_conductivity_at_300_K_by_Slack's_formula_in_W/(m_K)": null}, "notes_on_the_results": {"notes": ["Sound, from the elastic constants by VASP's optB88-vdW: not settled. A strained cell lies 0.9 meV per atom lower than it would if its stress were linear in the strain, so the stresses give no reliable elastic constants. That can happen where a strain lets an open shell's orbitals or spins settle into another state, or where the crystal is near an instability."]}, "run_times": {"this_calculation": ["The learned potential PET-OMat, finite-difference Hessian to precondition DFT's relaxation, 3 runs (1 atom): 1 s each on 4 vCPUs (AMD EPYC), summing to 3 s.", "VASP, optB88-vdW relaxation in a fixed cell for the elastic constants, 3 runs (1 atom, 33×33×33 k-mesh, spin-polarised, 1 step): 68 s to 4.3 min each on 16 vCPUs, summing to 9.2 min.", "Together these used 2.5 vCPU-hours."]}}